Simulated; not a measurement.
{"formula": "Sr2Zn2O2SeS", "space_group": "P3m1", "property": "point defect", "of": {"defect": "Zn vacancy", "site": ["Zn", "1c", "2/3", "1/3", 0.2643]}, "method": {"name": "HSE06 supercell at one k-point, with the atoms held where r²SCAN left them after a search in PBEsol, and corrected for its size", "program": "VASP 6.6.1, with our DFT code for the band gap and the permittivities, and pydefect 0.10.1 for the correction", "known_error": "This sort of defect wasn't checked systematically, but donors' levels deeper than 0.1 eV were 0.3 eV from measured ones on average, and anion vacancies' 0.5 eV; it binds localised holes less deeply than our study in r²SCAN, by up to 2 eV in the widest gaps."}, "notes": ["VASP then ran HSE06 on six of the defect's structures and on the perfect cell, with the atoms held. Those are the states that were stable in r²SCAN or might become so, and the hybrid hasn't tested any other charge. The valence-band top is the perfect cell's highest level, moved by r²SCAN's step from its k-point to the true top, and the gap of 3.1 eV is HSE06's by our DFT code.", "At a charge of 0 or above, the vacancy's holes can bond the anions around it in many ways. So further starting structures brought those anions together, or moved one towards the empty site. The most promising new structures, if any, were also relaxed in r²SCAN, and count where it finds them clearly lower. A still lower one isn't ruled out.", "Only the nearest neighbours are listed, so longer bonds may be left out.", "The remaining notes are on the crystal's structure and ground state.", "The gap in r²SCAN is typically 20 to 30% too narrow, by our tests."], "caution": "Some of these results are doubtful; see the notes after them.", "structure": {"cell": {"a": 3.968, "c": 11.684}, "sites": [["Sr", "1a", 0, 0, 0], ["Sr", "1b", "1/3", "2/3", 0.4887], ["Zn", "1c", "2/3", "1/3", 0.2643], ["Zn", "1c", "2/3", "1/3", 0.7754], ["O", "1c", "2/3", "1/3", 0.4257], ["O", "1c", "2/3", "1/3", 0.9369], ["Se", "1a", 0, 0, 0.6931], ["S", "1b", "1/3", "2/3", 0.1945]], "relaxed_in": "r²SCAN", "starting_structure": "a calculated one from the Open Quantum Materials Database"}, "values": {"host_band_gap_eV": 3.1, "stable_charges": [2, 0, -2], "further_charges_may_be_stable": true, "transition_levels": [{"charges": "+2/0", "above_valence_band_eV": 0.62, "below_conduction_band_eV": 2.48}, {"charges": "0/-2", "above_valence_band_eV": 1.24, "below_conduction_band_eV": 1.86}]}, "ground_state": {"method": "r²SCAN", "program": "our DFT code", "energy_above_hull_meV_per_atom": 3, "magnetic_order": "none"}, "notes_on_the_results": {"notes": ["Charges from +4 to −2 were calculated, in a supercell of 56 atoms whose images lie 10.5 Å apart. There, at one mean-value k-point, away from Γ, VASP relaxed 26 defect structures with PBEsol, and then, with r²SCAN, the best at each charge that the defect held. A relaxation stops, often at its first step in the second functional, once it is predicted to gain under 4 meV more in the first or 8 meV in the second, and that gain is counted. One that runs out of steps may have up to 50 meV left. The size correction (after Kumagai and Oba) uses a static permittivity of 9.2 to 10.9 by axis. Of two sites it is on the one that is lowest at a charge of −2, by 0.34 eV in PBEsol. Its other charges were started only there, and on another site its levels may differ.", "As the Fermi level rises through the gap, the defect's charge goes from +2 to 0, then −2. (+2/0) lies 0.62 eV above the valence-band top and 2.48 eV below the conduction-band bottom. It takes more than one electron at once (negative U), and there the charge +1 lies 0.55 eV higher. (0/−2) lies 1.24 eV above the valence-band top and 1.86 eV below the conduction-band bottom. It takes more than one electron at once, but there the charge −1 lies 0.09 eV higher, so near that a negative U isn't shown.", "Counting from the valence-band top, the study from r²SCAN's energies, in the same gap, has (+2/0) at 0.48 eV; (0/−1) unsettled at 0.58 eV; (−1/−2) at 1.59 eV. That study's energy at a charge of −1 isn't plain r²SCAN's, whose self-interaction tends to spread a carrier. The trapped hole's energy is taken from its orbital, as calculated in the same structure without that carrier.", "At a charge of −2, its nearest O (at first 1.89 Å away) moves about 0.3 Å outwards. At a charge of 0, one O atom nearby moves 1.1 Å, and then has 1 S at 1.67 Å. At a charge of +2, one S atom nearby moves 2.2 Å, into the empty site, and then has 1 O at 1.62 Å and 1 S at 2.08 Å.", "At a charge of +3, HSE06 leaves a force of 0.7 eV/Å, net of any in the perfect cell, on an atom of a localised state that misses being stable by 0.20 eV, so that state might gain up to some tenths of an eV by relaxing. With self-interaction taken out, the study in r²SCAN traps a hole 1.59 eV from the valence-band top, at a charge of −1. Methods can differ by half an eV or more on such a carrier, even on one structure.", "HSE06 often makes so wide a gap too narrow, by a few tenths of an eV or, in the widest, by over 2 eV, so levels may lie further from one edge or both than is given, and one just inside the true gap may be missed."]}, "run_times": {"this_property": ["Our DFT code, r²SCAN single point (8 atoms, 72 k-points): 7 s on 4 vCPUs (AMD EPYC).", "Our DFT code, HSE06 single point (8 atoms, 72 k-points): 36 s on 16 vCPUs (AMD EPYC).", "Our DFT code, r²SCAN single point with band energies (8 atoms, 144 k-points, bands at 4 k-points): 7 s on 4 vCPUs (AMD EPYC).", "Our DFT code, r²SCAN DFPT Γ-point phonons, permittivity and Born charges with their ground state (8 atoms, 144 k-points, further k-points of its own for the field's response): 40 s on 16 vCPUs (AMD EPYC).", "pydefect, finite-size charge corrections, 36 runs: 2 to 4 s each on 4 vCPUs, summing to 84 s.", "Its runs, timed or not, include those on the perfect crystal, and the semilocal search for the defect's structures."]}}